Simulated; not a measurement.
{"formula": "TbRuB2", "space_group": "Pnma", "property": "electric field gradients and quadrupole couplings", "method": {"name": "r²SCAN", "program": "our DFT code", "known_error": "In our tests on 74 crystals, 83 quadrupole couplings of various elements lay typically 10% from the measured ones, and within 25% four times in five, though small ones can be far off."}, "notes": ["The gradients are for atoms at rest. Vzz is the tensor's principal value of largest size. A coupling is the size of eQVzz/h, for the isotope's tabulated quadrupole moment Q (Stone, IAEA, INDC(NDS)-0833, 2021).", "In our tests on five metals of lanthanides with 4f in the core, each relaxed in both codes, our DFT code's and VASP's gradients at atoms other than the lanthanide and Pt differed by up to a quarter, and small ones and their asymmetries by more.", "Any hyperfine field from the 4f moments of Tb is left out.", "The remaining notes are on the crystal's structure and ground state.", "Tb is calculated as trivalent, with its 4f electrons held in the core, so their moment and levels are left out. Its PAW file is pslibrary's, regenerated with an added f projector that was set by agreement with VASP."], "caution": "Some of these results are doubtful; see the notes after them.", "values": {"sites": {"Tb": {"Vzz_1e21_V_per_m2": null}, "Ru": {"Vzz_1e21_V_per_m2": 6.55, "asymmetry": 0.78, "isotope": "101Ru", "quadrupole_coupling_size_MHz": 72.9, "highest_NQR_line_MHz": 20.0}, "B": {"Vzz_1e21_V_per_m2": 0.26, "asymmetry": 0.9, "Vzz_axis": "at 90° to its shortest bond (to B)", "isotope": "11B", "quadrupole_coupling_size_MHz": 0.259, "highest_NQR_line_MHz": 0.146}}}, "structure": {"cell": {"a": 5.899, "b": 5.318, "c": 6.364}, "sites": [["Tb", "4c", 0.0092, 0.25, 0.1624], ["Ru", "4c", 0.1827, 0.25, 0.6822], ["B", "8d", 0.1295, 0.5847, 0.4598]], "relaxed_in": "r²SCAN", "starting_structure": "a calculated one from the Materials Project"}, "ground_state": {"method": "r²SCAN", "program": "our DFT code", "energy_above_hull_meV_per_atom": 3, "magnetic_order_without_4f_moments": "none"}, "notes_on_the_results": {"notes": ["In 10²¹ V/m², Vzz comes out as +8.72 (asymmetry 0.42) at Tb. That isn't given as a value, since the 4f electrons are frozen as a round shell, which leaves out their own gradient.", "By Löwdin's projections, B's p orbital along the axis of Vzz holds 0.85 electrons, and the two across it 0.87 each on average. These counts move charge from anions to cations, so they compare only between sites with like neighbours, and to about 0.03 electron. In our tests an imbalance of under 0.2 electron followed the gradient poorly.", "At Ru, a coarser mesh of k-points may change the gradient by up to a quarter, or by 0.04 × 10²¹ V/m² where it is small.", "Where the asymmetry is near 1, Vzz's sign and axis say little."]}, "run_times": {"this_property": ["Our DFT code, r²SCAN single point with electric field gradients, 2 runs (16 atoms): 10 s (448 k-points) and 13 s (960 k-points) on 16 vCPUs (AMD EPYC).", "Our DFT code, r²SCAN single point (16 atoms, 448 k-points): 13 s on 16 vCPUs (AMD EPYC).", "Together these used 9.6 vCPU-minutes."]}}